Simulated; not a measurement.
{"step": "AlCl2F* → AlCl2* + F*", "face": "D0₂₃-ZrAl₃(110)", "about": "Part of a network of reactions for the thermal atomic layer deposition of ZrAl3 on itself. The slab was cut from the crystal at rev-vdW-DF2's lattice (a = 4.007, c = 17.296 Å), and is 8.6 Å thick, with its lowest 57% of atoms held and Al outermost. In rev-vdW-DF2 it had the lowest surface energy of 26 endings of 5 low-index faces that aren't polar, each in its smallest cell, at chemical potentials midway between those of the film's equilibria with its two neighbouring solids. In rev-vdW-DF2's tests of this slab with Cl, CO and an adatom, a finer k-mesh than the energies' moved an energy of adsorption by up to 0.03 eV (1.9%), a wider cell (where the site was the same) by 0.01 eV (0.7%), and more held layers by 0.05 eV (3.6%), where the percentages are of those energies' mean size. The film is taken to be this form of the crystal, though it may grow in another, or be amorphous.", "method": "Plane-wave PAW DFT in our DFT code. rev-vdW-DF2 made the structures and vibrations, from starts that learned potentials proposed, and r²SCAN+rVV10, optB88-vdW and RPBE are single points on those structures. optB88-vdW is close kin to rev-vdW-DF2, so their agreement shows little, and RPBE has no dispersion, so it binds large fragments too weakly. A star marks what is adsorbed. Each fragment is alone in its cell on a clean face, where a film that grows is crowded and rough. Energies are electronic, with no zero-point energy unless they say so. The slab is Al66Zr18, with its lowest 48 atoms held, in a cell of 1.47 nm² by 25 Å, with a dipole correction. Its k-mesh is 2×2 shifted for structures and 3×3 shifted for energies, which are extrapolated from a Gaussian smearing of 0.2 eV. Each energy had a search for lower electronic states. rev-vdW-DF2's also tested for a magnet, and the other methods have spin only where it found one. Wavenumbers are with the slab held still, so by the reduced mass the stretch of a bond to one of its atoms is too low, by up to about half where that atom is much the lighter. Reactants and products are each at their lowest found, and apart, from runs that aren't among those timed here. Free molecules and solids were relaxed in rev-vdW-DF2 too, in cells and meshes of their own, and each method has one cutoff for them and the slab. Atoms count as bonded within 1.22 times the sum of their covalent radii plus 0.1 Å, and hollows of different stacking aren't told apart.", "search": "The learned potential PET-MAD began 18 scans and 40 guesses with the bonds half made, and refined the lowest, which it also tried at 24 other places. Another learned potential climbed from 32 copies of the lowest tops. DFT tried 3 of the lowest paths, and a lower one may exist. Moves between sites and conformers are taken to be faster than the step. One calculator jumped between all these structures, which is the likely cause of any warning on its trajectory's energy.", "known_errors": ["Against 15 barriers of small molecules on Ru, Rh, Ir and NiAl, derived from measurements (three are those of functionals that match molecular beams, one of them RPBE), the mean absolute error was 0.41 eV (46% of the mean size) in rev-vdW-DF2, 0.50 (55%) in r²SCAN+rVV10, 0.35 (39%) in optB88-vdW and 0.16 (18%) in RPBE. On average rev-vdW-DF2 put the 7 from the gas 0.56 eV (77%) too low, the 5 splittings on the surface 0.29 eV (31%) too low and the 3 recombinations 0.28 eV (22%) too high. In rev-vdW-DF2, 29 differences between them of over 0.2 eV (0.87 on average) were 58% off, and 86% had the right sign. So rev-vdW-DF2 missed our pass mark (0.2 eV and 25%, with differences under 50% off and 85% right in sign). RPBE met it. Trends between faces are barely tested. No measured case had a halogen, a precursor or a large ligand, or was on Mo or a silicide.", "In all 26 whole reactions that were checked against tabulated enthalpies (of metal halides, carbonyls and RuO₄), all four methods put the way from the gaseous precursor to the film too far uphill, by a mean 1.6 to 1.9 eV a molecule (47% to 57% of the mean size). Their spread doesn't show this error, and how it's shared among the steps is unknown.", "A random 162 steps were searched again on PET-MAD alone, about three times as hard and from another seed. In rev-vdW-DF2 its top was over 0.1 eV lower (about 14% of a typical barrier) in 24, and that much higher in 11. Only 10 of the lower ones were converged saddles that lead to the products, and those were at most 0.5 eV lower.", "As a test of the program alone, VASP made r²SCAN+rVV10 single points on the same structures for 1099 steps of smaller fragments without spin. Its barriers differed from our DFT code's by a mean 0.004 eV (0.6% of their mean size), and by at most 0.03."], "outcome": "The top is a saddle that was converged on DFT's forces, with a negative curvature along its mode. DFT relaxations from its two sides gave the structures before and after it. Those could stop at 0.05 eV/Å, so either may be a shelf and no true minimum.", "top_above_the_reactants_eV": {"rev-vdW-DF2": 0.52, "r²SCAN+rVV10": 0.61, "optB88-vdW": 0.52, "RPBE": 0.44, "range": "0.17 eV, 33% of their mean size (0.09 eV without RPBE)"}, "top_above_the_free_molecule_eV": {"rev-vdW-DF2": -1.8, "r²SCAN+rVV10": -1.86, "optB88-vdW": -1.78, "RPBE": -1.11, "range": "0.75 eV, 46% of their mean size (0.08 eV without RPBE)", "signs": "agree"}, "reaction_energy_eV": {"rev-vdW-DF2": 0.26, "r²SCAN+rVV10": 0.32, "optB88-vdW": 0.29, "RPBE": 0.21, "range": "0.11 eV, 41% of their mean size (0.06 eV without RPBE)", "signs": "agree"}, "rates": {"about": "By transition-state theory, at kT/h over the highest in free energy of the top and the two sides, with no tunnelling, diffusion or count of equivalent paths. Where two fragments meet, a constant is per site, and is to be multiplied by both coverages. The adsorbate's atoms vibrate harmonically on a rigid slab, with imaginary modes and those under 50 cm⁻¹ raised to that, which understates the entropy of what is loosely bound.", "°C": [200, 300, 400], "forward": {"rev-vdW-DF2_zero_point_change_to_the_top_eV": -0.02, "rev-vdW-DF2_prefactor_over_the_top_at_300_°C_per_s": "1.5e+13", "log10_rate_constant_per_s": {"rev-vdW-DF2": [7.9, 8.8, 9.5], "r²SCAN+rVV10": [6.8, 8.0, 8.8], "optB88-vdW": [7.8, 8.8, 9.5], "RPBE": [8.7, 9.5, 10.1], "range": [1.9, 1.5, 1.3], "range_without_RPBE": [1.1, 0.8, 0.7]}}, "backward": {"rev-vdW-DF2_zero_point_change_to_the_top_eV": -0.01, "rev-vdW-DF2_prefactor_over_the_top_at_300_°C_per_s": "4.8e+12", "log10_rate_constant_per_s": {"rev-vdW-DF2": [10.0, 10.5, 10.8], "r²SCAN+rVV10": [9.6, 10.2, 10.6], "optB88-vdW": [10.3, 10.7, 11.0], "RPBE": [10.3, 10.7, 11.0], "range": [0.7, 0.5, 0.4], "range_without_RPBE": [0.7, 0.5, 0.4]}}, "from_the_gas": {"about": "Of an ideal gas that is trapped at every collision, and then either leaves or takes this step, on 15 sites a nm².", "collisions_per_site_and_s_at_10_Pa": [7500.0, 6800.0, 6300.0], "log10_chance_per_collision": {"rev-vdW-DF2": [0.0, 0.0, 0.0], "r²SCAN+rVV10": [0.0, 0.0, 0.0], "optB88-vdW": [0.0, 0.0, 0.0], "RPBE": [0.0, 0.0, 0.0], "range": [0.0, 0.0, 0.0], "range_without_RPBE": [0.0, 0.0, 0.0]}}}, "in_rev-vdW-DF2": {"apart": {"AlCl2F*": "Al to 3 Al and 1 Zr; Cl to 1 Al (×2); F to 1 Al", "AlCl2*": "Al to 4 Al and 1 Zr; Cl to 1 Al", "F*": "F to 2 Al"}, "along_the_path": {"before": {"eV_against_the_top_on_the_structures_mesh": -0.45, "parting_Al1–F4_Å": 1.86, "bonded": "Al to 3 Al and 1 Zr; Cl to 1 Al; F to 1 Al"}, "top": {"eV_against_the_top_on_the_structures_mesh": 0.0, "parting_Al1–F4_Å": 3.19, "bonded": "Al to 4 Al and 1 Zr; Cl to 1 Al; F to 1 Al"}, "after": {"eV_against_the_top_on_the_structures_mesh": -0.25, "parting_Al1–F4_Å": 3.74, "bonded": "Al to 4 Al and 1 Zr; Cl to 1 Al; F to 2 Al"}}, "at_the_top": {"bonds_to_the_slab_Å": {"Al1–Zr(s)": [2.73], "Al1–Al(s)": [2.89, 2.94, 2.99, 3.01], "Cl3–Al(s)": [2.47], "F4–Al(s)": [1.73]}, "own_bonds_Å": {"Al1–Cl2": 2.16, "Al1–Cl3": 2.28}, "bader_charge_e": -1.57, "bader_charges_e": {"Al1": 1.01, "Cl2": -0.81, "Cl3": -0.86, "F4": -0.91}, "work_function_eV": {"clean": 4.21, "with_it": 4.72}, "d_band_centre_of_the_bonded_atoms_when_clean_eV": 1.24, "largest_move_of_a_slab_atom_Å": 0.17, "wavenumbers_cm-1": "75i 35 52 64 104 109 144 174 188 360 469 514", "structure_Å": "Al1 0.00 0.00 1.24; Cl2 1.45 0.19 2.82; Cl3 -2.05 0.10 2.23; F4 0.04 -3.16 1.64; Zr(s) 0.12 -0.25 -1.47; Al(s) 2.65 -0.71 0.00; Al(s) 0.69 -2.68 0.12; Al(s) -2.56 0.26 -0.19; Al(s) -0.46 2.38 -0.34"}}, "notes": ["No barrier was sought between the gas and its adsorbed state."], "run_times": ["a search for a fragment's poses with the learned potential PET-MAD (88 atoms): 420 s on 16 vCPUs (Intel Xeon).", "a search for a step's saddles with the learned potential PET-MAD (88 atoms): 362 s on 16 vCPUs (AMD EPYC).", "rev-vdW-DF2 search for a saddle and its ends in our DFT code, with the learned potential PET-MAD choosing the steps, 2 runs (88 atoms): 213 to 562 s each on 16 vCPUs (AMD EPYC, Intel Xeon).", "rev-vdW-DF2 relaxation of a slab in our DFT code (84 atoms): 34 s on 16 vCPUs (Intel Xeon).", "rev-vdW-DF2 single point on a slab in our DFT code, with a search for lower electronic states, 3 runs (84 to 88 atoms): 63 to 580 s each on 16 vCPUs (AMD EPYC, Intel Xeon).", "r²SCAN+rVV10 single point on a slab in our DFT code, with a search for lower electronic states, 2 runs (84 to 88 atoms): 99 to 139 s each on 16 vCPUs (AMD EPYC).", "optB88-vdW single point on a slab in our DFT code, with a search for lower electronic states, 2 runs (84 to 88 atoms): 34 to 56 s each on 16 vCPUs (AMD EPYC).", "RPBE single point on a slab in our DFT code, with a search for lower electronic states, 2 runs (84 to 88 atoms): 31 to 74 s each on 16 vCPUs (AMD EPYC, Intel Xeon).", "searches for saddles and their ends with a learned potential, and not DFT (88 atoms): 24 s on one shared H100.", "rev-vdW-DF2 force constants of an adsorbate by finite differences in our DFT code (88 atoms): 474 s on 16 vCPUs (Intel Xeon)."]}